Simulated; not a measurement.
{"fragment": "Cl", "formula": "Cl", "covered_by": "(Cp)*, 6 in the cell, or 3.8 a nm²", "abbreviations": {"Cp": "cyclopentadienyl, C5H5"}, "face": "MnP-type RhSi(011)", "about": "Part of a network of reactions for the thermal atomic layer deposition of RhSi on itself. The slab was cut from the crystal at rev-vdW-DF2's lattice (a = 5.570, b = 3.107, c = 6.393 Å), and is 7.0 Å thick, with its lowest 50% of atoms held and Si outermost. In rev-vdW-DF2 it had the lowest surface energy of 38 endings of 9 low-index faces that aren't polar, each in its smallest cell, at chemical potentials midway between those of the film's equilibria with its two neighbouring solids. In rev-vdW-DF2's tests of this slab with Cl, CO and an adatom, a finer k-mesh than the energies' moved an energy of adsorption by up to 0.02 eV (1.2%), and more held layers by 0.05 eV (3.8%), where the percentages are of those energies' mean size. The film is taken to be this form of the crystal, though it may grow in another, or be amorphous.", "method": "Plane-wave PAW DFT in our DFT code. rev-vdW-DF2 made the structures and vibrations, from starts that learned potentials proposed, and r²SCAN+rVV10, optB88-vdW and RPBE are single points on those structures. optB88-vdW is close kin to rev-vdW-DF2, so their agreement shows little. RPBE has no dispersion, so it binds large fragments too weakly, to the slab and to each other. A star marks what is adsorbed. Energies are electronic, with no zero-point energy unless they say so. PET-MAD ran with D3 dispersion. The slab is Rh48Si48, with its lowest 48 atoms held, in a cell of 1.58 nm² by 25 Å, with a dipole correction. Its k-mesh is 2×2 shifted for structures and 2×2 shifted for energies, which are extrapolated from a Gaussian smearing of 0.2 eV. Each energy had a search for lower electronic states. rev-vdW-DF2's also tested for a magnet, and the other methods have spin only where it found one. In a bond or a structure the slab's atoms are marked (s) and the layer's (l), and z is from the slab's highest atom under the layer alone. Atoms count as bonded within 1.22 times the sum of their covalent radii plus 0.1 Å, and hollows of different stacking aren't told apart. Wavenumbers are with the slab held still, so by the reduced mass the stretch of a bond to one of its atoms is too low, by up to about half where that atom is much the lighter. The layer is held still too, so the stretch of a heavy atom's bond to one of its light atoms can be several times too low. The layer's copies are spectators, and whatever the equation names is added to them. Every structure has that same count, which stay whole on the slab but are arranged anew, and its energy is taken against the layer alone, as its own search arranged it, which needn't be the lowest way. What is added can squeeze the spectators into the rest of a small cell, which can cost more than on a wide face at this coverage. Only a metal atom that is added, bare or in a complex, may bond to spectators, and not if one of its ligands is their like. Any other bond to one counts as another species, and so as another step. Whether such a layer would form, or last at a process's temperature, isn't tested here.", "the_layer_alone_in_rev-vdW-DF2": {"copies_by_their_bonds": {"C to 1 Si": 4, "C to 1 Rh; C to 1 Si": 1, "C to 1 Rh; C to 1 Si (×2)": 1}}, "known_errors": ["Against 9 binding energies of H, O and small molecules on Ru, Rh and Ir, derived from measurements, the mean absolute error was 0.33 eV (29% of the mean size) in rev-vdW-DF2, 0.49 (43%) in r²SCAN+rVV10, 0.33 (29%) in optB88-vdW and 0.29 (25%) in RPBE. In rev-vdW-DF2, all of them were too strong. RPBE's error is mostly that of NH₃ and two alkanes, which it binds too weakly or not at all. In rev-vdW-DF2, 7 differences between them of over 0.2 eV (0.61 on average) were 25% off, and 100% had the right sign. So rev-vdW-DF2 missed our pass mark (0.2 eV and 25%, with differences under 50% off and 85% right in sign). Trends between faces are barely tested. No measured case had a halogen, a precursor or a large ligand, or was on Mo or a compound.", "That check is of clean faces. Among spectators only two values were checked, water's binding among O on Ru and CO's barrier to burning among O on Rh (with 0.44 of a layer, against the measured 0.5), and the mean absolute error was 0.18 eV (20% of the mean size) in rev-vdW-DF2, 0.33 (37%) in r²SCAN+rVV10, 0.18 (21%) in optB88-vdW and 0.27 (30%) in RPBE. These are too few for a pass.", "A lower arrangement may exist. A fragment that is no step's reactant has seldom had such a start.", "Of 161 random states and tops on covered faces, a search twice as long from another seed found one lower by over 0.1 eV for 29 (18%), by 1.12 eV at most, and only a higher one for 25. It found one for 1 of the 2 that had none.", "In 14 random cases with no spin in the narrower cells, VASP's r²SCAN+rVV10 gave the saddles' heights over their two ends within 0.008 eV of this program's on average (1.0% of their mean size), and 0.04 eV at worst."], "search": "The learned potential PET-MAD relaxed 56 starts, and then 32 changes to the lowest. Some were set aside, as a spectator rose out of contact with the slab (1 start). Another learned potential relaxed the lowest again. DFT relaxed 4 of the proposed structures.", "reaction": "Cl(g) → Cl*", "its_energy_eV": {"covered": {"rev-vdW-DF2": -3.2, "r²SCAN+rVV10": -3.33, "optB88-vdW": -3.08, "RPBE": -1.75, "range": "1.58 eV, 56% of their mean size (0.25 eV without RPBE)", "signs": "agree"}, "clean": {"rev-vdW-DF2": -3.63, "r²SCAN+rVV10": -3.73, "optB88-vdW": -3.63, "RPBE": -3.3}}, "rise_from_the_clean_face_eV": {"rev-vdW-DF2": 0.43, "r²SCAN+rVV10": 0.4, "optB88-vdW": 0.56, "RPBE": 1.55, "range": "1.15 eV, 156% of their mean size (0.16 eV without RPBE)", "signs": "agree"}, "in_rev-vdW-DF2": {"bonded": "Cl to 1 Si", "bonded_on_the_clean_face": "Cl to 1 Si", "bonds_to_the_slab_Å": {"Cl1–Si(s)": [2.16]}, "bader_charge_e": -0.74, "work_function_eV": {"the_layer_alone": 4.44, "with_it": 4.32}, "to_the_nearest_spectators_Å": ["Cl1–H(l) 2.67", "Cl1–H(l) 2.74", "Cl1–H(l) 2.76"], "structure_Å": "Cl1 0.00 0.00 2.06; Si(s) 0.08 -0.10 -0.09; H(l) 2.43 0.86 2.75; H(l) 0.72 -2.64 1.99; H(l) -2.23 1.61 1.86"}, "notes": ["Some of the clean face's values are from a cell of another width."], "run_times": ["a search for a fragment's layers with the learned potential PET-MAD (196 atoms): 4,609 s on 16 vCPUs (AMD EPYC).", "anneals by molecular dynamics, and relaxations with a learned potential, and not DFT (156 atoms): 110 s on one shared H100.", "relaxations with a learned potential, and not DFT, 2 runs (156 to 157 atoms): 2 s each on one shared H100.", "rev-vdW-DF2 relaxation of a slab in our DFT code, 9 runs (156 to 157 atoms): 250 to 660 s each on 16 vCPUs (AMD EPYC).", "rev-vdW-DF2 single point on a slab in our DFT code, with a search for lower electronic states, 3 runs (156 to 157 atoms): 46 to 458 s each on 16 vCPUs (AMD EPYC).", "a search for a fragment's poses with the learned potential PET-MAD (97 atoms): 72 s on 16 vCPUs (AMD EPYC).", "a search for a fragment's poses among spectators with the learned potential PET-MAD (157 atoms): 935 s on 16 vCPUs (AMD EPYC).", "r²SCAN+rVV10 single point on a slab in our DFT code, with a search for lower electronic states, 2 runs (156 to 157 atoms): 196 to 203 s each on 16 vCPUs (AMD EPYC).", "optB88-vdW single point on a slab in our DFT code, with a search for lower electronic states, 2 runs (156 to 157 atoms): 69 to 72 s each on 16 vCPUs (AMD EPYC).", "RPBE single point on a slab in our DFT code, with a search for lower electronic states, 2 runs (156 to 157 atoms): 44 to 47 s each on 16 vCPUs (AMD EPYC).", "rev-vdW-DF2 force constants of an adsorbate by finite differences in our DFT code (157 atoms): 187 s on 16 vCPUs (AMD EPYC)."]}